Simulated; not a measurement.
{"formula": "Na2CrF4", "space_group": "P2_1/c", "property": "electronic permittivity and Born charges", "method": {"name": "HSE06 perturbation theory, with the ions held, on the structure from r²SCAN+U (U = 1 eV on Cr), in its magnetic order", "program": "dft", "known_error": "In our tests of HSE06 on 15 magnetic insulators, beside four in which it gave no value or didn't finish, the electronic permittivity was typically 6% from the measured one, and no crystal's mean error was much over 10%, except in two compounds of Eu, whose values were 20 and 51% too high."}, "notes": ["The indices and the reflectance, at normal incidence, hold well below the gap and above the vibrations, and the polarisability is by Clausius and Mossotti's relation. A single permittivity is a mean over directions, and the single index and the reflectance follow from the mean electronic permittivity. The principal indices are listed lowest first, and the birefringence is their spread.", "Tensors have x along a and y in the plane of a and b, and a Born tensor is that of the atom at its site's listed position, with a row for each direction of the field. An element's sites are numbered in the structure's order.", "The structure's stability wasn't tested in HSE06.", "The remaining notes are on the crystal's structure and ground state.", "In our tests on five chlorides and bromides, the gap in r²SCAN with a U was up to 1.5 eV too narrow. We have tested no fluoride, whose gap may be several eV too narrow.", "r²SCAN+U can choose the wrong magnetic order, or give one to a crystal that really has none."], "caution": "The crystal's structure or ground state is in some doubt; see the notes after the results.", "structure": {"cell": {"a": 3.357, "b": 9.36, "c": 5.641, "beta": 92.77}, "sites": [["Na", "4e", 0.4874, 0.1822, 0.5783], ["Cr", "2a", 0, 0, 0], ["F", "4e", 0.0072, 0.6958, 0.6321], ["F", "4e", 0.4307, 0.0486, 0.2416]], "relaxed_in": "r²SCAN+U (U = 1 eV on Cr)", "starting_structure": "a measured one from the Crystallography Open Database"}, "values": {"electronic_permittivity": 2.02, "refractive_index": 1.42, "principal_refractive_indices": [1.408, 1.416, 1.444], "birefringence": 0.036, "reflectance_below_the_gap": 0.03, "electronic_polarisability_Å3_per_formula_unit": 5.38, "electronic_permittivity_tensor": [[2.08, 0, -0.01], [0, 2.01, 0], [-0.01, 0, 1.98]], "born_charges_e": [{"site": "Na", "mean": 1.08, "tensor": [[1.03, 0, 0], [-0.01, 1.1, -0.08], [0, -0.05, 1.11]]}, {"site": "Cr", "mean": 1.99, "tensor": [[2.19, 0.1, 0.27], [0.07, 2.04, -0.12], [0.21, -0.15, 1.74]]}, {"site": "F1", "mean": -1.0, "tensor": [[-0.86, 0.01, -0.01], [0, -1.28, -0.21], [-0.01, -0.23, -0.87]]}, {"site": "F2", "mean": -1.07, "tensor": [[-1.27, -0.05, -0.13], [-0.03, -0.84, -0.14], [-0.1, -0.13, -1.12]]}]}, "ground_state": {"method": "r²SCAN+U", "program": "dft", "energy_above_hull_meV_per_atom": 68, "magnetic_order": "ferromagnetic", "kind_of_order_is_decided_in_this_method": false}, "notes_on_the_results": {"notes": ["The remaining notes are on the crystal's structure and ground state.", "The lowest calculated mixture of competing phases rests on the fitted energy of Cr, with which that metal's compounds are usually off by 0.1 eV for each of its atoms, and seldom by over 0.3. Alloys and other metal-rich compounds of Cr are left out in r²SCAN+U, and one of them might lower the mixture.", "The magnetic order is undecided, since the lowest states are too close to rank with confidence."]}, "run_times": {"this_property": ["HSE06 single point (14 atoms, 24 k-points, spin-polarised): 93 s on 16 vCPUs (AMD EPYC).", "HSE06 DFPT permittivity and Born charges with their ground state (14 atoms, 24 k-points, further k-points of its own for the field's response, spin-polarised): 3.8 min on 16 vCPUs (AMD EPYC).", "Together these used 85 vCPU-minutes."]}}